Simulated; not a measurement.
{"material": "amorphous Al₇₉La₁₆Ti₅ oxide", "nominal_atomic_percent": {"Al": 31.29, "La": 6.34, "O": 60.4, "Ti": 1.98}, "how_its_cells_were_made": "The learned potential PET-MAD-S 1.6 cooled 6 melts of about 101 atoms (starting temperature 3100 to 3400 K) at 68 to 76 K/ps, with its pressure corrected to DFT's, to 45% of their starting temperature, and then to 300 K in a few ps. VASP, in r²SCAN+rVV10 without spin, then relaxed each glass's atoms and volume at 0 K. Springs kept the hot anions from pairing. So fast a quench leaves more disorder than a real glass has, and the composition may really crystallise or unmix.", "cell": "Number 6 of 6. One cell's values scatter about the glass's.", "atoms_in_the_cell": {"Al": 32, "La": 6, "O": 61, "Ti": 2}, "structure": {"method": "A learned potential's quench, last relaxed in r²SCAN+rVV10 by our DFT code.", "cubic_cell_side_angstrom": 10.557, "positions_angstrom": {"Al": [[6.61, 0.9, 10.03], [5.4, 9.78, 7.68], [2.17, 1.4, 5.97], [8.23, 4.59, 4.37], [1.65, 1.54, 8.73], [5.08, 6.24, 1.7], [7.78, 5.49, 1.36], [0.75, 1.91, 1.1], [4.73, 0.13, 4.73], [10.49, 4.96, 0.67], [9.04, 10.09, 0.33], [2.53, 9.16, 6.56], [2.08, 0.15, 3.14], [3.8, 2.54, 2.16], [9.83, 2.76, 6.47], [5.82, 5.82, 9.49], [8.57, 2.35, 2.12], [5.81, 2.81, 4.23], [6.37, 0.46, 2.33], [5.9, 3.26, 0.41], [7.47, 0.82, 6.08], [3.7, 6.92, 4.63], [0.7, 7.84, 5.12], [8.89, 7.44, 2.78], [9.05, 6.94, 9.77], [3.11, 4.06, 10.12], [9.13, 5.91, 6.85], [5.97, 5.74, 6.1], [3.49, 4.05, 4.96], [6.39, 8.09, 3.81], [2.39, 5.12, 2.49], [0.45, 3.2, 4.06]], "La": [[5.06, 2.88, 7.74], [0.88, 8.21, 1.36], [9.07, 2.92, 9.37], [1.53, 5.29, 7.51], [3.76, 10.29, 0.13], [9.33, 9.46, 7.63]], "O": [[2.93, 0.47, 4.65], [3.18, 4.11, 1.33], [5.6, 5.83, 7.77], [9.69, 3.89, 4.97], [7.73, 5.56, 5.81], [7.01, 9.93, 7.0], [8.03, 0.72, 3.01], [0.38, 10.44, 3.28], [8.85, 4.04, 1.05], [3.67, 6.33, 2.89], [2.74, 9.51, 2.1], [2.76, 2.94, 8.79], [5.71, 9.69, 3.64], [0.11, 1.9, 7.96], [8.92, 0.1, 5.4], [0.78, 3.44, 0.16], [5.45, 7.08, 4.98], [5.87, 1.39, 5.47], [10.32, 2.63, 2.61], [1.57, 0.85, 10.33], [8.15, 0.23, 9.51], [2.22, 1.69, 2.26], [0.05, 6.52, 6.08], [6.09, 10.28, 0.75], [4.51, 2.12, 0.6], [8.19, 2.19, 6.88], [9.66, 1.19, 0.78], [10.48, 7.8, 3.57], [7.43, 3.21, 3.63], [2.38, 8.43, 10.18], [9.02, 9.16, 1.85], [6.11, 4.74, 1.46], [4.74, 8.67, 8.85], [9.77, 4.34, 7.45], [2.55, 7.66, 7.57], [3.29, 5.61, 5.7], [4.33, 9.69, 6.25], [6.37, 7.24, 2.29], [4.75, 6.73, 0.04], [7.01, 2.02, 1.23], [8.72, 7.19, 7.99], [1.89, 4.21, 3.93], [4.34, 3.59, 3.51], [9.74, 8.71, 9.95], [5.05, 1.39, 3.12], [7.46, 5.95, 10.09], [5.5, 4.08, 5.58], [8.08, 8.39, 4.1], [4.91, 4.26, 9.76], [2.33, 0.41, 7.44], [10.35, 5.73, 9.64], [0.71, 9.23, 6.23], [5.32, 0.66, 8.73], [0.66, 2.08, 5.42], [6.76, 2.66, 9.47], [2.48, 8.11, 4.91], [3.16, 2.82, 6.14], [8.31, 5.76, 3.12], [2.67, 5.63, 9.4], [1.04, 5.83, 1.73], [9.18, 6.71, 1.11]], "Ti": [[9.22, 10.02, 3.7], [3.4, 7.42, 9.19]]}}, "density": {"method": "The volume that VASP's r²SCAN+rVV10 gave after the learned potential's quench.", "known_error": "It was 4% from the measured density (root mean square) in 45 oxide glasses and dense films.", "g_per_cm3": 3.91}, "thermal_conductivity": {"method": "Calculated by the harmonic theory of Allen and Feldman, in r²SCAN+rVV10 without spin, by our plane-wave PAW DFT code. That relaxed the cell's atoms again at its volume, to 0.003 eV/Å, and found its force constants by perturbation theory, at 500 eV and Γ. They were interpolated to 4×4×4 wavevectors, with the long-ranged forces of the Born charges. A mode's diffusivity sums its couplings to the others by the heat flux, and we gave that sum's delta function a Gaussian's standard deviation of 1.4 meV, which is four spacings of the lower half of the modes. The modes have Bose–Einstein statistics, and the structure is frozen at every temperature. Anharmonicity, the long free paths of sound waves, any electrons' heat and a film's interfaces are left out.", "known_error": "It usually reads low, and it failed its check on films. For about 55 bulk oxide glasses at room temperature, it gave a median 0.8 of the measured value, and 0.65 to 1.1 for eight in ten. About a quarter of those were measured as diffusivities, which we multiplied by our own heat capacities. For 19 oxide and nitride films the median was 0.8 too, but that range was 0.5 to 1.6, and it predicted the changes between one laboratory's films no better than assuming none. In–Zn and In–Ga–Zn oxides read 0.45 to 0.75, and no oxide of Hf or Zr could be checked. Other temperatures are nearly unchecked, and the cold values can be much lower still, as Si₃N₄'s was at 100 K.", "at_300_k_w_per_m_k": 1.2, "along_x_y_and_z_at_300_k_w_per_m_k": [1.25, 1.15, 1.18], "by_temperature_w_per_m_k": {"100 K": 0.468, "150 K": 0.732, "200 K": 0.936, "250 K": 1.09, "300 K": 1.2, "400 K": 1.34, "500 K": 1.42, "600 K": 1.47}}, "dielectric_response": {"method": "Perturbation theory in r²SCAN+rVV10 by our DFT code, on a shifted 2×2×2 mesh, with the ions' part from the harmonic modes at Γ. One soft mode can dominate that part in a cell.", "known_error": "These weren't themselves checked against measurements. In 356 oxide cells both constants were a median 2% above those of a method in VASP, whose static constant erred by about 25% against measured oxides. That one was 1.6 to 1.8 times too high for five of nine films with much La or Zr, and only 0.4 to 0.6 of the four highest measured constants, those of Nb₂O₅, SrTa₂O₆, LaLuO₃ and a bismuth borate.", "electronic_dielectric_constant": 3.21, "static_dielectric_constant": 13.6, "mean_born_charges_e": {"Al": 2.8, "La": 4.02, "O": -2.0, "Ti": 4.28}}, "run_times": ["r²SCAN+rVV10 relaxation, perturbation theory with a field and Allen–Feldman sums in our DFT code (101 atoms): 463 s on 16 vCPUs (AMD EPYC)."]}